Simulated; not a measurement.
{"formula": "BaSrZn2O2Te2", "space_group": "P3m1", "property": "dielectric response", "method": {"name": "r²SCAN perturbation theory, at 0 K", "program": "dft", "known_error": "In our tests against measurements, in r²SCAN, electronic permittivities of main-group and closed-shell compounds were typically 4% too high (65 crystals), and static ones under 20 were 4% off (85, mostly measured at room temperature)."}, "notes": ["The indices and the reflectance, at normal incidence, hold well below the gap and above the vibrations, and the polarisability is by Clausius and Mossotti's relation. A single permittivity is a mean over directions, and the single index and the reflectance follow from the mean electronic permittivity. The principal indices are listed lowest first, and the birefringence is their spread.", "Tensors have x along a and y in the plane of a and b, and a Born tensor is that of the atom at its site's listed position, with a row for each direction of the field. An element's sites are numbered in the structure's order.", "The listed frequencies are harmonic, at Γ and transverse, with each degenerate set given once. Stability away from Γ wasn't calculated.", "The static permittivity is for a cell that keeps its shape, so it leaves out any part from a piezoelectric strain.", "The values leave out spin–orbit coupling.", "The remaining notes are on the crystal's structure and ground state.", "The gap in r²SCAN is typically 20 to 30% too narrow, by our tests.", "With spin–orbit coupling a gap in r²SCAN is usually too narrow, so it needn't be nearer the real one than the gap without."], "values": {"static_permittivity": 11.2, "electronic_permittivity": 5.48, "ionic_permittivity": 5.73, "refractive_index": 2.34, "principal_refractive_indices": [2.13, 2.44, 2.44], "birefringence": 0.31, "reflectance_below_the_gap": 0.161, "electronic_polarisability_Å3_per_formula_unit": 28.2, "static_permittivity_tensor": [[12.3, 0, 0], [0, 12.3, 0], [0, 0, 9.11]], "electronic_permittivity_tensor": [[5.95, 0, 0], [0, 5.95, 0], [0, 0, 4.54]], "born_charges_e": [{"site": "Ba", "mean": 2.7, "tensor": [[2.69, 0, 0], [0, 2.69, 0], [0, 0, 2.73]]}, {"site": "Sr", "mean": 2.55, "tensor": [[2.42, 0, 0], [0, 2.42, 0], [0, 0, 2.82]]}, {"site": "Zn1", "mean": 2.0, "tensor": [[2.21, 0, 0], [0, 2.21, 0], [0, 0, 1.57]]}, {"site": "Zn2", "mean": 2.03, "tensor": [[2.23, 0, 0], [0, 2.23, 0], [0, 0, 1.63]]}, {"site": "O1", "mean": -2.46, "tensor": [[-2.24, 0, 0], [0, -2.24, 0], [0, 0, -2.91]]}, {"site": "O2", "mean": -2.64, "tensor": [[-2.53, 0, 0], [0, -2.53, 0], [0, 0, -2.85]]}, {"site": "Te1", "mean": -2.09, "tensor": [[-2.41, 0, 0], [0, -2.41, 0], [0, 0, -1.44]]}, {"site": "Te2", "mean": -2.09, "tensor": [[-2.37, 0, 0], [0, -2.37, 0], [0, 0, -1.54]]}], "infrared_active_frequencies_cm-1": [40, 64, 76, 79, 107, 123, 148, 149, 176, 183, 268, 281, 521, 579], "permittivity_that_each_adds": [0.0, 0.06, 0.01, 0.61, 0.6, 0.54, 0.9, 0.81, 0.03, 0.01, 1.05, 0.77, 0.33, 0.0], "other_optical_frequencies_cm-1": [], "highest_polar_longitudinal_frequency_cm-1": 584}, "structure": {"cell": {"a": 4.253, "c": 12.599}, "sites": [["Ba", "1a", 0, 0, 0], ["Sr", "1b", "1/3", "2/3", 0.5003], ["Zn", "1c", "2/3", "1/3", 0.3066], ["Zn", "1c", "2/3", "1/3", 0.7916], ["O", "1c", "2/3", "1/3", 0.4566], ["O", "1c", "2/3", "1/3", 0.942], ["Te", "1a", 0, 0, 0.7074], ["Te", "1b", "1/3", "2/3", 0.222]], "relaxed_in": "r²SCAN", "starting_structure": "a calculated one from the Open Quantum Materials Database"}, "ground_state": {"method": "r²SCAN", "program": "dft", "energy_above_hull_meV_per_atom": 29, "magnetic_order": "none"}, "notes_on_the_results": {"notes": ["Of the 5.73 that the ions add to the mean permittivity, 1.05 comes from the vibration at 268 cm⁻¹ (kinetic energy 91% O), 0.90 from that at 148 cm⁻¹ (69% Zn and 31% Te) and 0.81 from that at 149 cm⁻¹ (69% Zn and 31% Te). The lowest vibration that adds 0.1 or more is at 79 cm⁻¹ (53% Sr and 27% Te), and adds 0.61. The polar vibrations' mean frequency, weighted by what each adds and taken over inverse squares, is 139 cm⁻¹. That leaves out those under 79 cm⁻¹, which together add only 0.07.", "The lowest optical vibration's kinetic energy is 43% Te, 24% Zn, 17% Ba and 12% Sr, and the highest one's 87% O and 12% Zn."]}, "run_times": {"this_property": ["r²SCAN DFPT Γ-point phonons, permittivity and Born charges with their ground state (8 atoms, 144 k-points, further k-points of its own for the field's response): 44 s on 16 vCPUs (AMD EPYC)."]}}